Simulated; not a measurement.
{"formula": "K2BaBiH", "space_group": "P4/mmm", "property": "refractive index and optical absorption", "method": {"name": "r²SCAN with spin–orbit coupling, by independent particles, with the shift that would give HSE06's gap without the coupling, and without excitons, local fields or phonons", "program": "dft", "known_error": "In our tests it missed 15 measured gaps of compounds of Tl, Pb or Bi by 0.4 eV on average, mostly too low, and eight refractive indices were 4% too high."}, "notes": ["Each transition is smeared by 0.1 eV, which limits how well an onset is placed.", "The remaining notes are on the crystal's structure and ground state.", "The ground state's two gaps alone don't show whether spin–orbit coupling has inverted the bands.", "Without spin–orbit coupling, the gap in r²SCAN+rVV10 of a compound of Pb, Bi or Po can be far wider than the real one, as it is in PbTe and Bi₂Te₃.", "With spin–orbit coupling a gap in r²SCAN+rVV10 is usually too narrow, unless the bands are inverted, so it needn't be nearer the real one than the gap without."], "structure": {"cell": {"a": 5.263, "c": 5.725}, "sites": [["K", "2e", 0, 0.5, 0.5], ["Ba", "1a", 0, 0, 0], ["Bi", "1c", 0.5, 0.5, 0], ["H", "1b", 0, 0, 0.5]], "relaxed_in": "r²SCAN+rVV10", "starting_structure": "a calculated one from the Alexandria database"}, "values": {"refractive_index_at_long_wavelengths": 2.86, "electronic_permittivity": 8.19, "refractive_index_at_589_nm": 3.19, "refractive_index_at_589_nm_by_polarisation": {"across c": 3.29, "along c": 3.0}, "birefringence_at_long_wavelengths": 0.527, "birefringence_at_589_nm": 0.292, "abbe_number": null, "onset_of_direct_absorption_at_1_per_μm_eV": 0.69, "onset_above_band_gap_eV": 0.23, "onset_of_direct_absorption_at_10_per_μm_eV": 1.7, "direct_absorption_at_589_nm_per_μm": 16, "efficiency_of_an_ideal_solar_cell_0.5_μm_thick_by_direct_absorption_percent": 11.1}, "ground_state": {"method": "r²SCAN+rVV10", "program": "dft", "energy_above_hull_meV_per_atom": 4, "magnetic_order": "none"}, "notes_on_the_results": {"notes": ["Every transition is moved up by 0.18 eV, which without the coupling would make the least direct gap 1.13 eV, as in HSE06. The coupling narrows r²SCAN's least direct gap by 0.52 eV, to 0.43 eV, which the shift makes 0.61 eV. It narrows r²SCAN's band gap by 0.53 eV, and the same change turns the 1.00 eV in HSE06 into 0.46 eV.", "Some polarisation reaches 1 per μm at 0.66 eV, and at 1.37 eV all of them do, a spread of 0.71 eV. By axis, it is first reached at 0.66 eV across c and 1.37 eV along c.", "Up to 8 eV, the mean ε₂, smoothed by 0.1 eV, has a peak of 9.4 at 2.9 eV.", "Light of 589 nm lies above the direct gap, so the index there is the real part of a complex one, which we haven't tested and which can change fast with the wavelength. The mean index doesn't rise from 656 nm to 486, where it is 3.12 and 3.11, so it has no Abbe number.", "Sunlight (AM1.5G) offers 66.8 mA/cm² above the band gap of 0.46 eV, of which a film 500 nm thick on a mirror, with no reflection at its front, absorbs 58.7 by direct transitions. With only the radiative loss of a perfect absorber with that gap, a film's efficiency would be 11.1%.", "Without the coupling, by the same functional and shift, absorption would reach 1 per μm at 1.16 eV, which is 0.16 eV above its band gap of 1.00 eV; the spread between polarisations would be 0.55 eV; at 589 nm the absorption would be 14 per μm and the index 3.14; a film's efficiency would be 26.7%."]}, "run_times": {"this_property": ["r²SCAN single point, 2 runs (5 atoms): 4 s (54 k-points) and 9 s (250 k-points) on 4 vCPUs.", "r²SCAN single point with band energies, 2 runs (5 atoms, 150 k-points): 7 s (bands at 6 k-points) and 17 s (bands at 98 k-points) on 4 vCPUs (Intel Xeon).", "HSE06 single point with band energies (5 atoms, 5×5×5 k-mesh, bands at 2 k-points): 13 s on 16 vCPUs (Intel Xeon).", "r²SCAN+SOC single point with band energies (5 atoms, 5×5×5 k-mesh, with a search for the band edges over many further k-points): 6 s on 16 vCPUs (Intel Xeon).", "r²SCAN+SOC ground state and band symmetries (5 atoms, 6×6×6 k-mesh): 25 s on 16 vCPUs (Intel Xeon).", "r²SCAN+SOC single point with independent-particle optics (5 atoms, 250 k-points, 16,000-point k-mesh for the optics, 112 bands): 4.3 min on 16 vCPUs (Intel Xeon).", "r²SCAN single point with independent-particle optics (5 atoms, 250 k-points, 16,000-point k-mesh for the optics, 56 bands): 54 s on 16 vCPUs (Intel Xeon).", "r²SCAN single point with independent-particle optics (5 atoms, 192 k-points, 48-point k-mesh for the optics, 56 bands, k·p interpolation between the k-points): 29 s on 4 vCPUs (Intel Xeon).", "Together these used 1.7 vCPU-hours."]}}